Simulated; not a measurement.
{"formula": "MoBr3", "space_group": "Pmmn", "property": "relaxed structure and ground state", "method": {"name": "revPBE", "program": "dft", "in_general": "The crystal is relaxed with density functional theory in a plane-wave PAW code, using revPBE, a GGA functional, with spin. DFT starts from a learned potential's guess (PET-MAD or PET-OMat) where that lies near the starting structure, and from the starting structure too where the guess goes far. A few collinear magnetic orders are tried wherever a moment survives, and the relaxation keeps the starting symmetry unless such an order lowers it. All this is at 0 K, for perfectly ordered crystals, without zero-point energy, spin–orbit coupling, a Hubbard U or long-range dispersion forces."}, "caution": "Some of these results are doubtful; see the notes after them.", "values": {"volume_Å3_per_atom": 52.94, "density_g_per_cm3": 2.63, "formation_energy_eV_per_atom": -0.618, "band_gap_eV": 1.56, "least_direct_gap_eV": 1.62, "magnetic_order": "antiferromagnetic", "net_spin_moment_μB_per_formula_unit": 0.0, "largest_atomic_spin_moment_μB": 1.69}, "structure": {"origin_choice": 2, "cell": {"a": 6.2, "b": 15.351, "c": 8.9}, "sites": [["Mo", "4f", 0.0228, 0.25, 0.2412], ["Br", "2a", 0.25, 0.25, 0.997], ["Br", "2b", 0.25, 0.75, 0.5309], ["Br", "4e", 0.25, 0.1274, 0.3634], ["Br", "4e", 0.25, 0.6356, 0.8726]], "relaxed_in": "revPBE", "starting_structure": "a measured one from the Crystallography Open Database", "before_relaxation": {"space_group": "Pmmn", "origin_choice": 2, "cell": {"a": 6.077, "b": 11.442, "c": 6.605}, "sites": [["Mo", "4f", 0.0135, 0.25, 0.2461], ["Br", "2a", 0.25, 0.25, 0.9273], ["Br", "2b", 0.25, 0.75, 0.4427], ["Br", "4e", 0.25, 0.0896, 0.4069], ["Br", "4e", 0.25, 0.5955, 0.9082]]}}, "measured": ["Measured at 298 K: a = 6.077 Å, b = 11.442 Å and c = 6.605 Å (Merlino et al., Chemistry of Materials, 2004; COD 4000455). The relaxed volume is 84.4% larger. In the measured cell, the relaxed fractional coordinates put the farthest atom 0.58 Å from its measured place."], "notes_on_the_results": {"notes": ["Relaxed MoBr₃: space group Pmmn, 16 atoms in the primitive cell, 52.94 Å³ per atom, 2.63 g/cm³", "Neighbours: Mo has 6 Br (3 at 2.59 and 3 at 2.64 Å) and 1 Mo at 2.82 Å [MoBr₆ octahedron, angles 83 to 93°]. Br1 has 2 Mo at 2.59 Å (66° apart). Br2 has 2 Mo at 2.64 Å (80° apart). Br3 has 2 Mo at 2.59 Å (66° apart). Br4 has 2 Mo at 2.64 Å (80° apart).", "The strongest bonds, judged by their lengths, form chains, and the shortest contact between those is Br–Br at 5.55 Å.", "DFT ends in this structure both from the starting structure and from a learned potential's guess.", "Formation energy: −0.618 eV per atom, from bcc Mo (space group Im-3m) and solid Br₂ (space group Cmce).", "Magnetism: antiferromagnetic, with no net moment. Spins are opposed in all of the Mo–Mo pairs at 2.82 Å and in all at 3.38 Å. The spins form alternating (110) layers, 2.6 to 3.1 Å apart. The moments within atomic spheres, whose radii are about 0.4 of each atom's shortest bond and so grow with it, are Mo ±1.69 μB.", "This is the lowest state found from 23 collinear starts. On the structure relaxed from parallel spins, rougher runs with fewer k-points give the states these energies in meV per Mo, by the share of Mo–Mo pairs that are opposed: all at 2.81 Å, none at 8.81 Å and all at 8.91 Å, −71; all at 2.81 Å, all at 8.81 Å and all at 8.91 Å, −71; all at 2.81 Å, half at 8.81 Å and none at 8.91 Å, −71; this order (all at 2.81 Å, all at 8.81 Å and none at 8.91 Å), −71; parallel, 0. With each relaxed and with the full k-points, this state lies 73 meV per Mo below parallel spins. The list leaves out further states, from −71 up.", "Band gap (revPBE): 1.56 eV, indirect, from Γ to the zone-boundary point k = (0.5, 0.5, 0). The least direct gap is 1.62 eV, at the zone-boundary point k = (0.5, 0.5, 0). Here k is in the reciprocal axes of the conventional cell."], "on_the_method": {"caveats": ["Its layers, chains or molecules are all but unbound in this functional, so its volume probably depends on where the relaxation stopped."]}}, "run_times": {"this_calculation": ["revPBE single point, 40 runs: from 7 s (16 atoms, 16 k-points, light settings) to 27 s (32 atoms, 8 k-points, spin-polarised, light settings) on 4 vCPUs (AMD EPYC), summing to 10 min.", "revPBE single point, 27 runs: from 5 s (32 atoms, 15 k-points, light settings) to 22 s (32 atoms, 12 k-points, spin-polarised, light settings) on 16 vCPUs, summing to 5.4 min.", "revPBE relaxation (16 atoms, 48 k-points, 14 steps): 71 s on 4 vCPUs (AMD EPYC).", "revPBE relaxation, 23 runs: from 6 s (16 atoms, 30 k-points, 2 steps) to 51 s (32 atoms, 9 k-points, spin-polarised, 16 steps) on 16 vCPUs, summing to 7.4 min.", "revPBE single point (16 atoms, 16 k-points, spin-polarised, light settings): 24 s on 4 vCPUs (AMD EPYC).", "revPBE single point with band energies, 3 runs (16 atoms, 72 k-points, spin-polarised): from 25 s (bands at 10 k-points) to 49 s (bands at 40 k-points) on 16 vCPUs, summing to 1.7 min.", "Together these used 4.7 vCPU-hours."]}}